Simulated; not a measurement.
{"material": "Au(111) on AlF₃(11−20) (rhombohedral trifluoride structure)", "family": "metal films on oxides and halides", "design": {"metal": "Au(111)", "substrate": "AlF3(11-20)"}, "interface": "Au(111) on AlF₃(11−20) (rhombohedral trifluoride structure)", "metal_structure": "fcc", "model": "A clean film on a clean face, at 0 K. It is strained to a common cell with at least six of its atoms to a layer, and never to a smaller one or a multiple of that, even where the two lattices match, so it usually meets the face at many different sites. The work of adhesion is the work to part them, or twice the metal's surface energy if that is less. The contact angle follows from it by the Young–Dupré equation.", "method": "r²SCAN+rVV10 with PAW at 450 eV, in the DFT code. The learned potential PET-MAD searched for the face's reconstruction and the film's placing, and DFT relaxed the lowest that it found, with the ceramic's lower half held and the film's outer layers rigid. There is no dipole correction. Each material's crystal and surface energy, and an insulator's band edges, were calculated once beforehand, and aren't among this design's timed runs.", "check_against_measurements": {"summary": "The work of adhesion was compared with published wetting, mostly read at second hand (Harding 1970, Ogino 1973, Li 1992, Gladkikh 2015, and others). Nearly all is of liquid drops, whose works were divided by 0.78, the median ratio of the liquids' measured tensions to the calculated surface energies. On 46 pairs, changes were 0.73 J/m² off, against 0.84 for predicting none, but changes of substrate alone were no better than predicting none, and Fe, Co and Ni on silica came out about 1 J/m² too low. So the least change is supported only for a change of metal. A single contact angle, fitted to all pairs, does better, at 0.60. Pairs that reacted in the laboratory were left out, though some are allowed here, such as Ti on MgO. The angle was not scored, and the height and the barrier are unchecked. Three pairs that were found later, on Y₂O₃ and BaTiO₃, were missed by 0.4 to 0.6 J/m², and leave those figures nearly as they are. Only 16 of the listed crystals were compared, so the rest are unchecked, as are films of Sb, Bi and compounds.", "properties": {"work of adhesion": {"bar": "missed, with an error in a change of 0.73 J/m² where at most 0.45 was allowed, and 73% of signs right where 80% were needed", "least_change_taken_as_resolved": "0.8 J/m²"}}, "failed": {"a work of adhesion's change between two substrates": "an error in a change of 0.68 J/m², against a bar of 0.45 and 0.60 for predicting no change"}}, "work_of_adhesion_J_per_m2": 0.25, "work_to_part_J_per_m2": 0.25, "work_to_part_before_sides_relax_J_per_m2": 0.26, "work_to_part_by_PET_MAD_J_per_m2": 0.12, "contact_angle_degrees": 142, "metal_surface_energy_J_per_m2": 1.22, "ceramic_surface_energy_mean_of_both_faces_J_per_m2": 1.27, "first_layer_above_highest_ceramic_atom_angstrom": 2.91, "first_layer_to_nearest_ceramic_atom": {"Au–F": {"least_angstrom": 3.03, "mean_angstrom": 3.37}, "Au–Al": {"least_angstrom": 4.24, "mean_angstrom": 4.62}}, "in_the_top_angstrom_of_a_cell_of_the_bare_face": "3 F", "area_angstrom2": 69.3, "film_principal_strains": [0.01, -0.0581], "angle_as_laid_between_film_shortest_in_plane_bond_and_face_shortest_repeat_degrees": 28.2, "k_mesh": [5, 2, 1], "electron_barrier_with_HSE06_edges_eV": 2.16, "ceramic_HSE06_gap_on_its_mesh_eV": 10.71, "barrier_range_over_the_middle_atoms_eV": 0.18, "barrier_definition": "The bulk's HSE06 conduction edge, lined up on the electrostatic potential at the slab's middle atoms, less the slab's r²SCAN+rVV10 Fermi level. The range is the span of those atoms' line-ups. That span is between single sites of a thin, relaxed slab, and isn't the mean's error. In 173 test designs the innermost atoms alone moved the mean by at most about 0.25 eV.", "bulk_HSE06_and_r2SCAN_edges_seconds_on_16_CPUs": 45, "crystals": ["AlF₃ is indexed in R-3c, with a = 4.802 Å, c = 12.491 Å, as DFT relaxed it. It started from the Crystallography Open Database's entry 1000467, which PET-MAD relaxed first."], "structure_relaxed_by_PET_MAD": {"cell_angstrom": [[0.284, 4.994, 0.0], [-13.867, 0.0, 0.0], [0.0, 0.0, 31.086]], "elements": ["F", "F", "F", "F", "F", "F", "Al", "Al", "Al", "Al", "F", "F", "F", "F", "F", "F", "F", "F", "F", "F", "F", "F", "Al", "Al", "Al", "Al", "F", "F", "F", "F", "F", "F", "F", "F", "F", "F", "F", "F", "Al", "Al", "Al", "Al", "F", "F", "F", "F", "F", "F", "F", "F", "F", "F", "F", "F", "Al", "Al", "Al", "Al", "F", "F", "F", "F", "F", "F", "Au", "Au", "Au", "Au", "Au", "Au", "Au", "Au", "Au", "Au", "Au", "Au", "Au", "Au", "Au", "Au", "Au", "Au", "Au", "Au", "Au", "Au", "Au", "Au", "Au", "Au", "Au", "Au", "Au", "Au", "Au", "Au", "Au", "Au", "Au", "Au", "Au", "Au", "Au", "Au"], "positions_angstrom": [[-3.936, 0.872, 5.5], [-10.87, 0.872, 5.5], [-6.182, 4.122, 5.5], [-13.116, 4.122, 5.5], [-1.734, 0.0, 6.392], [-8.668, 0.0, 6.392], [-13.571, 4.937, 6.85], [-6.637, 4.937, 6.85], [-3.481, 0.057, 6.85], [-10.415, 0.057, 6.85], [-4.917, 4.994, 7.476], [-11.851, 4.994, 7.476], [-0.208, 1.531, 7.646], [-7.142, 1.531, 7.646], [-2.976, 3.464, 7.646], [-9.909, 3.464, 7.646], [-0.15, 3.963, 8.249], [-7.084, 3.963, 8.249], [-3.035, 1.031, 8.248], [-9.968, 1.031, 8.248], [-5.059, 2.497, 8.707], [-11.992, 2.497, 8.707], [-3.332, 2.525, 9.167], [-10.266, 2.525, 9.167], [-13.719, 2.47, 9.167], [-6.786, 2.47, 9.167], [-1.592, 2.497, 9.636], [-8.526, 2.497, 9.636], [-6.526, 0.996, 10.129], [-13.46, 0.996, 10.129], [-3.591, 3.998, 10.129], [-10.524, 3.998, 10.129], [-3.715, 1.538, 10.656], [-10.648, 1.537, 10.658], [-6.404, 3.456, 10.656], [-13.338, 3.456, 10.657], [-1.448, 4.999, 11.12], [-8.383, 4.994, 11.124], [-13.576, 4.965, 11.564], [-6.641, 4.964, 11.562], [-3.474, 0.031, 11.562], [-10.409, 0.029, 11.564], [-5.2, -0.002, 12.046], [-12.134, -0.002, 12.048], [-0.288, 1.459, 12.521], [-7.223, 1.461, 12.514], [-2.885, 3.534, 12.511], [-9.826, 3.534, 12.519], [-0.072, 4.041, 13.127], [-7.002, 4.045, 13.127], [-3.113, 0.954, 13.122], [-10.047, 0.953, 13.124], [-5.056, 2.497, 13.285], [-11.991, 2.498, 13.306], [-3.333, 2.546, 13.885], [-10.263, 2.541, 13.894], [-13.718, 2.453, 13.894], [-6.778, 2.454, 13.885], [-1.595, 2.492, 14.386], [-8.519, 2.492, 14.382], [-3.787, 3.328, 15.282], [-10.707, 3.292, 15.311], [-6.316, 1.718, 15.304], [-13.27, 1.714, 15.315], [-6.339, 7.606, 18.164], [-5.094, 5.099, 18.174], [-9.11, 7.597, 18.16], [-7.869, 5.101, 18.152], [-11.884, 7.605, 18.148], [-10.64, 5.106, 18.174], [-14.657, 7.604, 18.148], [-13.416, 5.104, 18.162], [-17.43, 7.591, 18.168], [-16.186, 5.101, 18.15], [-6.513, 4.252, 20.709], [-4.983, 6.749, 20.705], [-9.285, 4.252, 20.713], [-7.758, 6.749, 20.707], [-12.06, 4.25, 20.704], [-10.531, 6.75, 20.705], [-14.833, 4.252, 20.709], [-13.304, 6.749, 20.702], [-17.604, 4.252, 20.709], [-16.076, 6.75, 20.705], [-6.44, 5.919, 23.218], [-5.195, 3.422, 23.218], [-9.214, 5.919, 23.218], [-7.969, 3.422, 23.218], [-11.987, 5.919, 23.218], [-10.742, 3.422, 23.218], [-14.76, 5.919, 23.218], [-13.516, 3.422, 23.218], [-17.534, 5.919, 23.218], [-16.289, 3.422, 23.218], [-6.345, 7.584, 25.586], [-5.1, 5.087, 25.586], [-9.119, 7.584, 25.586], [-7.874, 5.087, 25.586], [-11.892, 7.584, 25.586], [-10.648, 5.087, 25.586], [-14.666, 7.584, 25.586], [-13.421, 5.087, 25.586], [-17.439, 7.584, 25.586], [-16.195, 5.087, 25.586]]}, "structure_relaxed_by_DFT": {"cell_angstrom": [[0.284, 4.994, 0.0], [-13.867, 0.0, 0.0], [0.0, 0.0, 31.086]], "elements": ["F", "F", "F", "F", "F", "F", "Al", "Al", "Al", "Al", "F", "F", "F", "F", "F", "F", "F", "F", "F", "F", "F", "F", "Al", "Al", "Al", "Al", "F", "F", "F", "F", "F", "F", "F", "F", "F", "F", "F", "F", "Al", "Al", "Al", "Al", "F", "F", "F", "F", "F", "F", "F", "F", "F", "F", "F", "F", "Al", "Al", "Al", "Al", "F", "F", "F", "F", "F", "F", "Au", "Au", "Au", "Au", "Au", "Au", "Au", "Au", "Au", "Au", "Au", "Au", "Au", "Au", "Au", "Au", "Au", "Au", "Au", "Au", "Au", "Au", "Au", "Au", "Au", "Au", "Au", "Au", "Au", "Au", "Au", "Au", "Au", "Au", "Au", "Au", "Au", "Au", "Au", "Au"], "positions_angstrom": [[-3.936, 0.872, 5.5], [-10.87, 0.872, 5.5], [-6.182, 4.122, 5.5], [-13.116, 4.122, 5.5], [-1.734, 0.0, 6.392], [-8.668, 0.0, 6.392], [-13.571, 4.937, 6.85], [-6.637, 4.937, 6.85], [-3.481, 0.057, 6.85], [-10.415, 0.057, 6.85], [-4.917, 4.994, 7.476], [-11.851, 4.994, 7.476], [-0.208, 1.531, 7.646], [-7.142, 1.531, 7.646], [-2.976, 3.464, 7.646], [-9.909, 3.464, 7.646], [-0.15, 3.963, 8.249], [-7.084, 3.963, 8.249], [-3.035, 1.031, 8.248], [-9.968, 1.031, 8.248], [-5.059, 2.497, 8.707], [-11.992, 2.497, 8.707], [-3.332, 2.525, 9.167], [-10.266, 2.525, 9.167], [-13.719, 2.47, 9.167], [-6.786, 2.47, 9.167], [-1.592, 2.497, 9.636], [-8.526, 2.497, 9.636], [-6.526, 0.996, 10.129], [-13.46, 0.996, 10.129], [-3.591, 3.998, 10.129], [-10.524, 3.998, 10.129], [-3.708, 1.525, 10.636], [-10.642, 1.525, 10.636], [-6.408, 3.469, 10.636], [-13.342, 3.469, 10.636], [-1.45, 4.994, 11.112], [-8.383, 4.994, 11.112], [-13.58, 4.962, 11.585], [-6.646, 4.962, 11.585], [-3.47, 0.032, 11.586], [-10.404, 0.032, 11.584], [-5.2, -0.0, 12.031], [-12.134, -0.0, 12.031], [-0.295, 1.462, 12.505], [-7.227, 1.462, 12.504], [-2.888, 3.532, 12.505], [-9.822, 3.532, 12.504], [-0.066, 4.022, 13.109], [-6.999, 4.022, 13.108], [-3.116, 0.973, 13.11], [-10.051, 0.972, 13.108], [-5.057, 2.497, 13.286], [-11.992, 2.498, 13.282], [-3.334, 2.562, 13.91], [-10.27, 2.561, 13.906], [-13.714, 2.433, 13.908], [-6.781, 2.433, 13.908], [-1.59, 2.497, 14.382], [-8.525, 2.498, 14.379], [-3.803, 3.45, 15.218], [-10.739, 3.44, 15.219], [-6.314, 1.546, 15.22], [-13.243, 1.545, 15.218], [-6.472, 7.698, 18.138], [-5.226, 5.191, 18.143], [-9.24, 7.69, 18.124], [-8.001, 5.196, 18.103], [-12.017, 7.692, 18.152], [-10.77, 5.199, 18.132], [-14.793, 7.692, 18.105], [-13.549, 5.187, 18.123], [-17.564, 7.684, 18.149], [-16.316, 5.196, 18.109], [-6.578, 4.288, 20.603], [-5.049, 6.786, 20.604], [-9.35, 4.285, 20.602], [-7.823, 6.78, 20.603], [-12.123, 4.29, 20.601], [-10.594, 6.785, 20.604], [-14.898, 4.284, 20.6], [-13.372, 6.782, 20.6], [-17.668, 4.289, 20.601], [-16.14, 6.783, 20.602], [-6.343, 5.852, 23.018], [-5.098, 3.355, 23.018], [-9.117, 5.852, 23.018], [-7.872, 3.355, 23.018], [-11.89, 5.852, 23.018], [-10.645, 3.355, 23.018], [-14.664, 5.852, 23.018], [-13.419, 3.355, 23.018], [-17.437, 5.852, 23.018], [-16.192, 3.355, 23.018], [-6.249, 7.517, 25.385], [-5.004, 5.02, 25.385], [-9.022, 7.517, 25.385], [-7.777, 5.02, 25.385], [-11.796, 7.517, 25.385], [-10.551, 5.02, 25.385], [-14.569, 7.517, 25.385], [-13.324, 5.02, 25.385], [-17.343, 7.517, 25.385], [-16.098, 5.02, 25.385]]}, "run_times": ["search of a film's placings with PET-MAD (104 atoms): 54 s on 16 vCPUs (AMD EPYC).", "r²SCAN+rVV10 relaxation of a slab, 5 runs (40 to 104 atoms): 39 to 234 s each on 16 vCPUs (AMD EPYC).", "r²SCAN+rVV10 levels of a slab (104 atoms): 76 s on 16 vCPUs (AMD EPYC)."]}